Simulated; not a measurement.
{"material": "amorphous Hf₅₄Zr₂₀Y₁₅Si₁₁ oxynitride with 35% N", "nominal_atomic_percent": {"Hf": 20.47, "N": 21.73, "O": 40.36, "Si": 4.17, "Y": 5.69, "Zr": 7.58}, "how_its_cells_were_made": "The learned potential PET-MAD-S 1.6 cooled 6 melts of about 100 atoms (starting temperature 4200 to 4500 K) at 93 to 99 K/ps, with its pressure corrected to DFT's, to 45% of their starting temperature, and then to 300 K in a few ps. VASP, in r²SCAN+rVV10 without spin, then relaxed each glass's atoms and volume at 0 K. Springs kept the hot anions from pairing. So fast a quench leaves more disorder than a real glass has, and the composition may really crystallise or unmix.", "cell": "Number 5 of 6. One cell's values scatter about the glass's.", "atoms_in_the_cell": {"Hf": 20, "N": 22, "O": 40, "Si": 4, "Y": 6, "Zr": 8}, "structure": {"method": "A learned potential's quench, last relaxed in r²SCAN+rVV10 by our DFT code.", "cubic_cell_side_angstrom": 11.06, "positions_angstrom": {"Hf": [[5.0, 9.04, 7.59], [6.1, 10.9, 5.24], [6.94, 5.18, 3.45], [9.18, 9.07, 0.59], [0.03, 3.98, 8.9], [4.83, 1.07, 8.4], [7.68, 2.78, 8.69], [0.24, 8.94, 9.32], [7.05, 2.76, 5.55], [1.71, 5.42, 3.63], [3.33, 9.83, 10.91], [4.14, 3.44, 5.95], [4.66, 5.94, 1.47], [10.07, 7.16, 3.63], [0.4, 6.2, 6.59], [10.18, 1.47, 6.08], [6.67, 0.04, 0.3], [9.95, 3.87, 3.23], [2.99, 11.02, 5.32], [1.68, 1.22, 8.28]], "N": [[0.43, 4.68, 2.11], [4.44, 10.53, 3.9], [1.53, 1.32, 6.16], [2.07, 9.28, 5.35], [8.43, 11.01, 1.45], [4.31, 10.93, 6.87], [10.95, 2.46, 4.38], [10.18, 10.26, 10.43], [6.22, 2.14, 7.43], [6.9, 9.55, 3.86], [4.47, 7.79, 6.1], [6.34, 7.6, 8.27], [2.35, 1.29, 3.62], [8.8, 5.83, 2.78], [10.58, 10.72, 4.41], [5.78, 4.52, 5.21], [4.77, 5.65, 10.38], [4.97, 10.32, 1.15], [7.43, 6.12, 10.42], [2.51, 3.78, 4.75], [6.2, 3.22, 10.38], [5.98, 4.37, 1.86]], "O": [[8.71, 2.75, 6.84], [2.09, 6.58, 5.39], [7.85, 0.92, 4.88], [3.14, 0.36, 9.67], [6.75, 9.91, 6.85], [1.0, 10.36, 8.13], [5.2, 1.87, 4.95], [6.84, 4.76, 8.37], [3.54, 7.74, 3.55], [8.13, 3.63, 4.15], [1.17, 5.05, 10.36], [1.53, 2.7, 9.77], [3.4, 2.51, 7.87], [10.27, 7.81, 5.54], [10.92, 2.14, 7.98], [5.92, 6.84, 2.86], [9.56, 8.82, 2.59], [7.32, 9.1, 10.84], [10.03, 5.49, 7.94], [1.42, 4.77, 7.61], [8.03, 1.08, 9.74], [4.46, 7.88, 0.88], [6.04, 1.59, 1.57], [2.4, 10.67, 1.55], [0.83, 7.25, 2.88], [9.69, 10.78, 7.0], [9.32, 8.3, 8.63], [1.71, 8.57, 10.66], [7.74, 6.33, 6.34], [5.91, 10.79, 9.43], [10.22, 7.29, 0.17], [0.73, 7.84, 7.62], [3.92, 2.71, 1.02], [9.37, 3.58, 9.91], [9.13, 3.18, 1.54], [0.41, 1.59, 1.38], [4.22, 4.98, 7.3], [2.86, 5.36, 1.88], [4.18, 8.7, 9.41], [10.9, 5.4, 4.69]], "Si": [[3.06, 7.89, 5.11], [5.57, 3.03, 0.92], [1.54, 2.37, 4.75], [6.27, 4.91, 9.97]], "Y": [[1.73, 3.32, 0.91], [9.64, 1.48, 0.19], [8.17, 10.18, 8.49], [9.11, 5.22, 0.58], [3.11, 4.48, 9.04], [1.2, 6.74, 0.78]], "Zr": [[5.85, 7.66, 10.25], [0.12, 9.52, 6.12], [4.08, 0.77, 2.35], [8.28, 6.6, 8.24], [0.82, 0.27, 2.77], [5.74, 6.15, 6.6], [5.19, 8.86, 2.83], [8.62, 10.53, 3.44]]}}, "density": {"method": "The volume that VASP's r²SCAN+rVV10 gave after the learned potential's quench.", "known_error": "It was 4% from the measured density (root mean square) in 45 oxide glasses and dense films.", "g_per_cm3": 7.23}, "thermal_conductivity": {"method": "Calculated by the harmonic theory of Allen and Feldman, in r²SCAN+rVV10 without spin, by our plane-wave PAW DFT code. That relaxed the cell's atoms again at its volume, to 0.003 eV/Å, and found its force constants by perturbation theory, at 500 eV and Γ. They were interpolated to 4×4×4 wavevectors, with the long-ranged forces of the Born charges. A mode's diffusivity sums its couplings to the others by the heat flux, and we gave that sum's delta function a Gaussian's standard deviation of 1.1 meV, which is four spacings of the lower half of the modes. The modes have Bose–Einstein statistics, and the structure is frozen at every temperature. Anharmonicity, the long free paths of sound waves, any electrons' heat and a film's interfaces are left out.", "known_error": "It usually reads low, and it failed its check on films. For about 55 bulk oxide glasses at room temperature, it gave a median 0.8 of the measured value, and 0.65 to 1.1 for eight in ten. About a quarter of those were measured as diffusivities, which we multiplied by our own heat capacities. For 19 oxide and nitride films the median was 0.8 too, but that range was 0.5 to 1.6, and it predicted the changes between one laboratory's films no better than assuming none. In–Zn and In–Ga–Zn oxides read 0.45 to 0.75, and no oxide of Hf or Zr could be checked. Other temperatures are nearly unchecked, and the cold values can be much lower still, as Si₃N₄'s was at 100 K.", "at_300_k_w_per_m_k": 0.772, "along_x_y_and_z_at_300_k_w_per_m_k": [0.797, 0.751, 0.769], "by_temperature_w_per_m_k": {"100 K": 0.4, "150 K": 0.539, "200 K": 0.642, "250 K": 0.717, "300 K": 0.772, "400 K": 0.843, "500 K": 0.882, "600 K": 0.906}}, "dielectric_response": {"method": "Perturbation theory in r²SCAN+rVV10 by our DFT code, on a shifted 2×2×2 mesh, with the ions' part from the harmonic modes at Γ. One soft mode can dominate that part in a cell.", "known_error": "These weren't themselves checked against measurements. In 356 oxide cells both constants were a median 2% above those of a method in VASP, whose static constant erred by about 25% against measured oxides. That one was 1.6 to 1.8 times too high for five of nine films with much La or Zr, and only 0.4 to 0.6 of the four highest measured constants, those of Nb₂O₅, SrTa₂O₆, LaLuO₃ and a bismuth borate.", "electronic_dielectric_constant": 5.01, "static_dielectric_constant": 20.1, "mean_born_charges_e": {"Hf": 4.81, "N": -3.08, "O": -2.59, "Si": 3.25, "Y": 4.0, "Zr": 4.76}}, "run_times": ["r²SCAN+rVV10 relaxation, perturbation theory with a field and Allen–Feldman sums in our DFT code (100 atoms): 845 s on 16 vCPUs (AMD EPYC)."]}